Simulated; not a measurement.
{"formula": "NH4Gd(C2O4)2·H2O", "space_group": "P2/c", "property": "refractive index and optical absorption", "method": {"name": "r²SCAN+rVV10 by independent particles, moved to HSE06's gap, without excitons, local fields, phonons or spin–orbit coupling", "program": "dft", "known_error": "We have no test on magnets, and in our tests on 54 other crystals with direct gaps over 1.2 eV, it missed the refractive index measured below the gap by 3% on average."}, "notes": ["In a magnet one shift for all transitions is crude, and those within an ion's own shell, which colour many such crystals, are missing. Local fields would lower the index and the absorption most for light polarised perpendicular to its layers. In our tests on four layered semiconductors, that index less the one within the layers was 0.2 to 0.6 too high, so a large birefringence may be half the real one, and a small one many times too small or of the wrong sign. r²SCAN+rVV10 misplaces the f levels of Gd, so the transitions from or to them are unreliable.", "Coordinates of k are in the reciprocal axes of the conventional cell.", "The remaining notes are on the crystal's structure and ground state.", "The gap in r²SCAN+rVV10 is typically 20 to 30% too narrow, by our tests.", "r²SCAN+rVV10 can choose the wrong magnetic order, or give one to a crystal that really has none."], "caution": "The crystal's structure or ground state is in some doubt; see the notes after the results.", "values": {"refractive_index_at_long_wavelengths": 1.62, "electronic_permittivity": 2.61, "refractive_index_at_589_nm": 1.64, "refractive_index_at_589_nm_by_polarisation": {"along b": 1.59, "at 17° from a": 1.62, "at 59° from c": 1.7}, "birefringence_at_long_wavelengths": 0.101, "birefringence_at_589_nm": 0.11, "abbe_number": 49, "onset_of_direct_absorption_at_1_per_μm_eV": 5.41, "onset_above_band_gap_eV": 0.52, "onset_of_direct_absorption_at_10_per_μm_eV": 6.09, "direct_absorption_at_589_nm_per_μm": 0, "efficiency_of_an_ideal_solar_cell_0.5_μm_thick_by_direct_absorption_percent": 0.0}, "structure": {"cell": {"a": 8.024, "b": 6.019, "c": 12.01, "beta": 131.31}, "sites": [["N", "2e", 0, 0.01, 0.25], ["H", "4g", 0.047, 0.0867, 0.7037], ["H", "4g", 0.1324, 0.1077, 0.3328], ["H", "4g", 0.3891, 0.1114, 0.1669], ["Gd", "2f", 0.5, 0.6269, 0.25], ["C", "4g", 0.0332, 0.3878, 0.9868], ["C", "4g", 0.4164, 0.4056, 0.4507], ["O", "2f", 0.5, 1.0152, 0.25], ["O", "4g", 0.1195, 0.2549, 0.6046], ["O", "4g", 0.2356, 0.3558, 0.0584], ["O", "4g", 0.3233, 0.4084, 0.3167], ["O", "4g", 0.3848, 0.2631, 0.5117]], "relaxed_in": "r²SCAN+rVV10", "starting_structure": "a calculated one from the Materials Project"}, "ground_state": {"method": "r²SCAN+rVV10", "program": "dft", "energy_above_hull_meV_per_atom": 41, "magnetic_order": "ferromagnetic", "kind_of_order_is_decided_in_this_method": false}, "notes_on_the_results": {"notes": ["Every transition is moved up by 1.32 eV, which makes the least direct gap 4.90 eV, as in HSE06. That is also its band gap, to within 0.02 eV.", "The transition across r²SCAN+rVV10's least direct gap, at the zone-boundary point k = (0, 0.5, 0), is weak: its Kane energy 2|p|²/m is 0.05 eV, as a mean over polarisations. That is summed over the 2 transitions within about 0.03 eV of the lowest. The first transition at that point whose mean Kane energy is 1 eV or more lies 1.50 eV higher.", "Direct absorption that is under 1 per μm, but can still matter in a thick piece, begins at the least direct gap of 4.90 eV.", "Some polarisation reaches 1 per μm at 5.31 eV, and at 5.58 eV all of them do, a spread of 0.26 eV. The first polarisation lies nearly perpendicular to the bc plane and the last along b, 90° apart.", "Up to 12 eV, the mean ε₂, smoothed, has peaks of 2.2 at 6.9 eV and 3.2 at 9.6 eV.", "The onsets share the error of HSE06's gap. In our tests on crystals other than halides to which it gave 4 to 6 eV, HSE06 missed 14 measured band gaps by 0.4 eV on average, nearly always too narrow, and 28 edges of absorption by as much, either way.", "The remaining notes are on the crystal's structure and ground state.", "The magnetic order is undecided, since the lowest states are too close to rank with confidence."]}, "run_times": {"this_property": ["HSE06 single point with band energies (42 atoms, 12 k-points, bands at 6 k-points, spin-polarised): 68 s on 16 vCPUs (AMD EPYC).", "r²SCAN+rVV10 single point with independent-particle optics, 2 runs (42 atoms, 90 k-points, spin-polarised): 91 s (1 k-point for the optics, 89 empty bands) and 21 min (128 empty bands) on 16 vCPUs (AMD EPYC).", "Together these used 6.2 vCPU-hours."]}}